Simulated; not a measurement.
{"formula": "Mn3RhTe8", "space_group": "R-3m", "property": "magnetic ground state among collinear orders", "method": {"name": "r²SCAN+rVV10", "program": "dft", "known_error": "On metals of V to Ni other than oxides and halides in our tests, it told rightly whether a magnet has a net moment or is an antiferromagnet in 82 of 96, made strong magnets' net moments 14% too large on average, and gave moments to 13 of 22 that have no magnetic order. Its competing phases and elements may have used any of our builds. Put on one zero, their energies agreed within 0.13 meV per atom in nine of ten, but about one magnetic run in fifty ended in another state."}, "notes": ["The moments are spins alone, and a site's is that within a sphere whose radius is about 0.4 of its atom's shortest bond.", "A label such as Te1 counts that element's sites, in the structure's order.", "The values with spin–orbit coupling rest on a further run, with no atom moved and the spins started along c. All the others leave it out.", "The polarisation is averaged over about 0.1 eV.", "Moments that are too large can reverse the polarisation's sign, as they do in iron.", "In our tests, without rVV10, r²SCAN made most magnetic metals' net moments too large, a few by over half. A weak moment can be several times too large, and even a large one may not be real."], "caution": "Some of these results are doubtful; see the notes after them.", "values": {"magnetic_order": "ferromagnetic", "kind_of_order_is_decided_in_this_method": true, "net_moment_μB_per_formula_unit": 8.78, "magnetisation_T": 0.32, "site_moments_μB": {"Mn": 3.53, "Rh": -0.07, "Te1": -0.2, "Te2": -0.15}, "spin_polarisation_at_fermi_level_percent": 45, "with_spin_orbit": {"sizes_of_spin_moments_μB": {"Mn": 3.56, "Te": 0.16}, "net_spin_moment_μB_per_formula_unit": 8.94}, "without_it_on_the_same_k_points": {"sizes_of_spin_moments_μB": {"Mn": 3.55, "Te": 0.16}, "net_spin_moment_μB_per_formula_unit": 8.89}, "list_of_orders": [{"order": "parallel spins", "energy_meV_per_magnetic_atom": 0}, {"order": "spins opposed in none of the Mn–Mn pairs at 3.84 Å and half at 6.64 Å", "energy_meV_per_magnetic_atom": 6.2}, {"order": "spins opposed in 1/3 of the Mn–Mn pairs at 3.84 Å and half at 6.64 Å", "energy_meV_per_magnetic_atom": 32}, {"order": "spins opposed in 1/3 of the Mn–Mn pairs at 3.84 Å and 5/12 at 6.64 Å", "energy_meV_per_magnetic_atom": 32}]}, "structure": {"cell": {"a": 7.676, "c": 18.774}, "sites": [["Mn", "9d", 0.5, 0, 0.5], ["Rh", "3b", 0, 0, 0.5], ["Te", "6c", 0, 0, 0.2482], ["Te", "18h", 0.1643, 0.8357, 0.5805]], "relaxed_in": "r²SCAN+rVV10", "starting_structure": "a calculated one from the Alexandria database"}, "ground_state": {"method": "r²SCAN+rVV10", "program": "dft", "energy_above_hull_meV_per_atom": 36}, "notes_on_the_results": {"notes": ["By their coarse meshes of k-points, the list's energies can be several meV off.", "This is the lowest state found from eight collinear starts. The list's distances and energies, per Mn, are from rougher runs with fewer k-points, on the structure relaxed from parallel spins. With the two compared states relaxed and with the full k-points, the best other state lies 8.8 meV per Mn higher. The list leaves out further states, from +46 up."]}}